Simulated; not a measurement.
{"formula": "Cs3AcF7", "space_group": "Cm", "property": "effective masses", "method": {"name": "r²SCAN without spin–orbit coupling or phonons, as the bare bands' conductivity masses, averaged over each edge's carriers at 300 K", "program": "The DFT code and BoltzTraP2 26.3.1"}, "notes": ["A carrier's mass is the harmonic mean over directions.", "The distance to the next band is the least at one k-point, among the states within 0.1 eV of the edge.", "A density-of-states mass is that of one band with both spins which would hold as many carriers.", "Spin–orbit coupling on its heavy atoms can change the masses markedly.", "The moments are held in their order, which a real crystal may have lost at 300 K. Another order, even of nearly the same energy, can halve or double a heavy mass.", "Values are capped at 50 mₑ. A heavier mass is only rough, and the interpolation's noise can make it far too light.", "Coordinates of k are in the reciprocal axes of the conventional cell.", "The remaining notes are on the crystal's structure and ground state.", "Where the moments lie on non-metals, the gap in r²SCAN can be far narrower than a hybrid functional's.", "With spin–orbit coupling a gap in r²SCAN is usually too narrow, so it needn't be nearer the real one than the gap without.", "r²SCAN can choose the wrong magnetic order, or give one to a crystal that really has none."], "caution": "Some of these results are doubtful; see the notes after them.", "structure": {"cell": {"a": 9.895, "b": 9.119, "c": 7.765, "beta": 125.4}, "sites": [["Cs", "2a", 0, 0, 0], ["Cs", "4b", 0.0142, 0.2766, 0.5494], ["Ac", "2a", 0.5184, 0, 0.0549], ["F", "2a", 0.3579, 0, 0.1979], ["F", "2a", 0.6709, 0, 0.9006], ["F", "2a", 0.7642, 0, 0.4416], ["F", "4b", 0.1503, 0.2722, 0.2809], ["F", "4b", 0.3669, 0.1949, 0.8082]], "relaxed_in": "r²SCAN", "starting_structure": "a calculated one from the Alexandria database"}, "values": {"electron_mass_mₑ": "over 50", "electron_masses_by_direction_mₑ": {"along b": "over 50", "at 5° from the normal to the ab plane": "over 50", "at 5° from a": "over 50"}, "electron_density_of_states_mass_mₑ": 22, "effective_density_of_conduction_states_at_300_K_per_cm3": 2.6e+21, "conduction_bottom_at": "zone-boundary point k = (0.5, 0.5, 0)", "distance_to_the_next_conduction_band_of_its_spin_eV": "over 5", "distance_to_the_conduction_bottom_of_the_other_spin_eV": "over 5", "hole_mass_mₑ": 3.4, "hole_masses_by_direction_mₑ": {"along a": 1.3, "normal to the ab plane": 17, "along b": 26}, "hole_density_of_states_mass_mₑ": 4.6, "effective_density_of_valence_states_at_300_K_per_cm3": 2.5e+20, "valence_top_at": "Γ", "distance_to_the_next_valence_band_of_its_spin_eV": 0.14, "distance_to_the_valence_top_of_the_other_spin_eV": 0.02}, "ground_state": {"method": "r²SCAN", "program": "dft", "energy_above_hull_meV_per_atom": 92, "magnetic_order": "ferromagnetic", "kind_of_order_is_decided_in_this_method": false}, "notes_on_the_results": {"notes": ["The conduction band comes within 0.02 eV of its bottom at Γ too.", "Electrons, whose edge lies at the zone-boundary point k = (0.5, 0.5, 0): 100 mₑ along b, 630 at 5° from the normal to the ab plane and 25000 at 5° from a, with a harmonic mean of 270. Their band comes within 0.02 eV of that edge at Γ, where the gap counts as direct. Their density-of-states mass, that of one band with both spins which would hold as many carriers as all their valleys do, is 22.0 mₑ. At the edge's own wavevector, the next band of its spin lies 6.69 eV higher. Among the states within 0.1 eV of the edge, that vertical distance falls to about 5.62 eV. The other spin's edge lies about 5.62 eV higher.", "HSE06 puts the conduction bottom near k = (0, 0.42, 0), so the electrons' masses may differ from these.", "HSE06 puts the valence top at zone-boundary point k = (1, 0, −0.5), so the holes' masses may differ from these.", "The gap of these bands, 0.48 eV, is well under HSE06's, 1.67, so their edges may be other states than the real ones, or have other shapes.", "The remaining notes are on the crystal's structure and ground state.", "The crystal's relaxation moved far from the starting structure.", "The magnetic order is undecided, since the lowest states are too close to rank with confidence."], "on_the_method": {"known_error": "We have no test on magnets or on bands as narrow as its electrons' and holes', whose masses depend strongly on the functional, and whose real carriers often hop as small polarons."}}, "run_times": {"this_property": ["r²SCAN single point with band energies, 6 runs (11 atoms, 128 k-points, spin-polarised): from 62 s (bands at 1 k-point) to 3.0 min (bands at 297 k-points) on 16 vCPUs (Intel Xeon), summing to 13 min.", "BoltzTraP2, band interpolation and Boltzmann transport (11 atoms, 13 bands, 576 irreducible k-points): 7 s on 4 vCPUs (Intel Xeon).", "Together these used 3.4 vCPU-hours."]}}